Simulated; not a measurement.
{"formula": "KNa4GeAs3", "space_group": "Pnma", "property": "relaxed structure and formation energy", "method": {"name": "r²SCAN+rVV10", "program": "dft"}, "notes": ["A learned potential took the relaxation's first steps, and DFT finished it. No distortion of lower symmetry was looked for, except any that an order of spins or orbitals brings, so the crystal may be unstable against one.", "The hull is built from a list of measured and predicted phases of these elements, in the same method. Most of those were relaxed by a learned potential and then loosely by DFT, which in a few left the potential's cell as it was.", "A label such as Na1 counts that element's sites, in the structure's order.", "Our list of phases has no other structure of this formula, so none was compared."], "caution": "Some of these results are doubtful; see the notes after them.", "values": {"formation_energy_eV_per_atom": -0.537, "energy_above_hull_meV_per_atom": 0, "cohesive_energy_eV_per_atom": 2.61, "band_gap_eV": 0.8, "gap_is_direct": false, "least_direct_gap_eV": 0.87, "density_g_per_cm3": 3.07, "volume_Å3_per_atom": 25.77, "magnetic_order": "none", "dimensions_of_bonding": 3, "is_polar": false, "nearest_neighbours_Å": {"Ge–As": 2.33, "Na–As": 2.91, "K–As": 3.34}, "neighbours": {"K": "5 As (2 at 3.34, 2 at 3.37 and 1 at 3.42 Å) [KAs₅ square pyramid]", "Na1 and Na3": "5 As at 2.96 to 3.39 Å and 2 Ge at 3.17 to 3.20 Å", "Na2": "4 As (2 at 2.91, 1 at 2.99 and 1 at 3.02 Å) [NaAs₄ tetrahedron, angles 97 to 114°]", "Na4": "5 As (1 at 3.08, 2 at 3.27 and 2 at 3.30 Å) and 2 Ge at 3.25 Å", "Ge": "3 As (1 at 2.33, 1 at 2.34 and 1 at 2.35 Å) [GeAs₃ trigonal plane]", "As1": "1 Ge at 2.33 Å, 5 Na (1 at 2.99, 2 at 3.27 and 2 at 3.39 Å) and 3 K (2 at 3.37 and 1 at 3.42 Å)", "As2": "1 Ge at 2.35 Å and 8 Na at 2.91 to 3.30 Å", "As3": "1 Ge at 2.34 Å, 6 Na at 3.02 to 3.25 Å and 2 K at 3.34 Å"}, "shortest_distances_of_other_pairs_Å": {"Na–Na": 3.44, "K–Na": 3.64}, "lowest_mixture_of_other_formulas": [{"formula": "Na5GeAs3", "space_group": "P2_1/c", "share_of_atoms": 0.667, "formation_energy_eV_per_atom": -0.517, "structure_is_from": "the Materials Project"}, {"formula": "K3Na2GeAs3", "space_group": "Cmce", "share_of_atoms": 0.333, "formation_energy_eV_per_atom": -0.566, "structure_is_by_analogy": true}], "energy_above_that_mixture_meV_per_atom": -4}, "measured": ["Measured at an unlisted temperature: a = 15.161 Å, b = 4.813 Å and c = 13.168 Å (Zeitschrift für Kristallographie 197, 279, 1991; COD 1008467). The relaxed volume is 3.5% smaller. In the measured cell, the relaxed fractional coordinates put every atom within 0.04 Å of its measured place.", "Measured: volume 26.69 Å³/atom (diffraction)."], "structure": {"cell": {"a": 15.077, "b": 4.715, "c": 13.05}, "sites": [["K", "4c", 0.0164, 0.25, 0.1281], ["Na", "4c", 0.0631, 0.25, 0.4273], ["Na", "4c", 0.0796, 0.25, 0.69], ["Na", "4c", 0.2576, 0.25, 0.2641], ["Na", "4c", 0.2867, 0.25, 0.559], ["Ge", "4c", 0.2941, 0.25, 0.9152], ["As", "4c", 0.14, 0.25, 0.908], ["As", "4c", 0.3658, 0.25, 0.075], ["As", "4c", 0.3824, 0.25, 0.7674]], "relaxed_in": "r²SCAN+rVV10", "before_relaxation": {"source": "a measured one from the Crystallography Open Database", "space_group": "Pnma", "cell": {"a": 15.161, "b": 4.813, "c": 13.168}, "sites": [["K", "4c", 0.016, 0.25, 0.1288], ["Na", "4c", 0.0626, 0.25, 0.4276], ["Na", "4c", 0.0815, 0.25, 0.6889], ["Na", "4c", 0.2554, 0.25, 0.263], ["Na", "4c", 0.2888, 0.25, 0.5607], ["Ge", "4c", 0.2941, 0.25, 0.9155], ["As", "4c", 0.1405, 0.25, 0.9077], ["As", "4c", 0.3649, 0.25, 0.0742], ["As", "4c", 0.3828, 0.25, 0.7695]]}}, "notes_on_the_results": {"notes": ["Through its 4 to 5 As, each Na shares edges with 6 to 9 Na and 0 to 2 Ge, and corners with 9 to 13 Na (Na–As–Na 108 to 144°) and 1 to 4 Ge. Through its 3 As, Ge shares edges with 6 Na, and corners with 7 Na. That count leaves out K.", "The formation energy is relative to bcc K, bcc Na, diamond Ge and grey As.", "The relaxed crystal is itself among the listed phases, one from the Materials Project, and the Materials Project or the COD lists a sample in its space group.", "No moments survive from a start with parallel spins.", "The band gap is indirect, from Γ to the zone-boundary point k = (0, 0.5, 0). The least direct gap lies at a point near k = (0, 0.49, 0). Here k is in the reciprocal axes of the conventional cell.", "At its size, the gap in r²SCAN+rVV10 is typically 20 to 40% too narrow, by our tests, and can be under half the real one."], "on_the_method": {"known_error": "On compounds with a large volume per atom in our tests, it missed measured formation enthalpies by 0.06 eV per atom and volumes by 1.7% on average. Its competing phases and elements may have used any of our builds. Put on one zero, their energies agreed within 0.13 meV per atom in nine of ten, but about one magnetic run in fifty ended in another state."}}, "run_times": {"relaxation_and_ground_state": ["The learned potential PET-MAD, first guess at the structure, which DFT may not use (36 atoms): 21 s on 4 vCPUs (AMD EPYC).", "r²SCAN+rVV10 single point, 2 runs (36 atoms): 18 s (12 k-points, spin-polarised) and 26 s (60 k-points) on 16 vCPUs.", "r²SCAN+rVV10 relaxation (36 atoms, 12 k-points, 5 steps): 34 s on 16 vCPUs (Intel Xeon).", "r²SCAN+rVV10 single point with band energies, 3 runs (36 atoms, 24 k-points): from 12 s (bands at 8 k-points) to 39 s (bands at 53 k-points) on 16 vCPUs, summing to 84 s.", "Together these used 45 vCPU-minutes."]}}